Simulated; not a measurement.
{"material": "amorphous SiO₂/largely crystalline HfO₂ with an oxide layer of 50% Dy and 50% Hg", "family": "dipole layers between amorphous silica and largely crystalline hafnia", "design": {"dopant": "Hg", "codopant": "Dy", "share": 50}, "added_cations_1e14_per_cm2": {"Dy": 3.63, "Hg": 3.63}, "method": "Learned potentials made this structure. NEP89 quenched the two films, and PET-MAD relaxed them, and then, with every mass set to 25 u, melted the middle of the stack at 5000 K, held it at 3200 K for 4.5 ps, cooled it to 1400 K in 9 ps and then to 100 K, and relaxed it. r²SCAN in our DFT code at 500 eV (PAW, Γ point, dipole correction) then relaxed it for up to 12 steps, towards 0.12 eV/Å. Atoms tagged 0 stayed where the potentials put them, and those tagged 2 moved as one body. The undoped stacks' and crystalline oxides' values were calculated beforehand in our DFT code, with the same PAW files. A threshold shift is the vacuum step of a blank, which is the same stack with a layer of HfO₂, less this stack's. The learned potential is poor for open 4f shells, so it melted Y in place of Dy, and only the DFT relaxation tells the two apart. There Dy is trivalent, with its 4f electrons held in the core, so their levels are left out of the gap.", "check_against_measurements": "This method missed its check: for six elements, differences between mean shifts were 0.32 V off, where 0.25 was allowed and predicting no change gives 0.44. That supports a large change's direction, and not its size. The other quantities are unchecked. Measured with Dy alone, in other stacks: about −0.25 V from a 1 nm cap, of which an unknown share reached the interface (Van Elshocht et al., Journal of Vacuum Science and Technology B 27, 209, 2009). No measured shift was compared for Hg.", "limits": "There is no silicon channel, gate metal or fixed charge, and the layer was put at the interface by hand. The potentials have no explicit long-range electrostatics. PET-MAD's energies favour large dipoles more than r²SCAN's do, so it probably exaggerates differences between layers. The slab's free faces can set its gap. The melt's height is fixed by an assumed volume for each oxide, which the added thickness mostly repeats.", "note": "This is one small glass. Its step scatters from glass to glass by 0.6 to 1.2 V, depending on the layer, so only the mean of many is a prediction. A state's shares are as our DFT code divides it among the atoms, and another division would give other shares.", "caution": "Some of these results are doubtful; see the notes after them.", "zero_of_the_shifts": "The blank only adds HfO₂ to HfO₂, which should shift nothing, yet its vacuum step lies 0.26 ± 0.05 V from that of the stack with no layer, for an unknown cause. So the zero of these shifts is unsure by about that much, and those from the blank were mostly more negative than the measured ones.", "r2SCAN": {"vacuum_step_hafnia_less_silica_eV": -1.233, "slab_gap_eV": 1.63, "highest_filled_state_shares": {"O": 0.94, "Si": 0.01, "Hf": 0.04, "Dy": 0.01, "Hg": 0.0}, "lowest_empty_state_shares": {"O": 0.47, "Si": 0.01, "Hf": 0.03, "Dy": 0.02, "Hg": 0.47}, "threshold_shift_V": -0.711, "largest_force_left_eV_per_angstrom": 0.206, "dopants": {"Dy": {"effective_coordination_number": 5.24, "oxygen_bond_angstrom": 2.246, "share_of_its_oxygens_on_Si": 0.35, "share_of_its_oxygens_on_Hf": 0.6}, "Hg": {"effective_coordination_number": 3.23, "oxygen_bond_angstrom": 2.211, "share_of_its_oxygens_on_Si": 0.17, "share_of_its_oxygens_on_Hf": 0.75}}, "Si_O_Si_bridges": 45, "oxygens_on_one_Si": 6, "O_O_bonds": 0}, "structure_from_the_learned_potentials": {"cell_angstrom": [10.5, 10.5, 29.0], "elements": "O O O O O Si Si O Si Si Si Si O O O O O O Si O O O Si O Si Si O Si Si O O O O O O Si O O O O Si O O O O Si Si Si O O O Si Si Si O O O O O O O Si O O O Si O O Si Si O O Hf Hf O Hf Hf O Hf O O O O O Hf O O O O Hf O O Hf Hf Hf Hf Hf O Hf O O Hf Hf O O O O O O O O Hf O O Hf O Hf O O O O O Hf O O Hf O O O O O Hf O O O O Hf O Hf O O O Hf O O Dy Dy O Dy Dy Hg O O Hg O O Hg Hg O O O O", "tags": "111000101010110100111100010011000101110011101011010100111101110001110000212121122211121111122121111122212111222222222221211111122122211121121222111111111111111111", "positions_angstrom": [[7.278, 0.473, 9.886], [1.044, 7.995, 9.433], [9.795, 8.865, 12.938], [3.056, 2.138, 5.274], [9.836, 2.84, 7.566], [6.588, 8.017, 8.523], [9.049, 7.47, 13.397], [6.633, 6.939, 7.319], [2.642, 8.216, 9.234], [5.746, 5.693, 6.831], [6.458, 3.718, 11.152], [9.728, 3.36, 6.012], [9.434, 9.665, 10.416], [3.396, 3.215, 14.051], [7.892, 8.933, 8.368], [2.811, 0.67, 11.494], [4.562, 0.267, 6.441], [6.863, 2.815, 7.506], [7.769, 6.507, 10.751], [1.706, 2.932, 11.818], [7.483, 2.51, 11.504], [6.613, 7.383, 10.01], [1.737, 2.535, 6.107], [1.404, 1.349, 7.183], [3.181, 6.99, 6.686], [0.252, 6.602, 9.751], [0.522, 5.616, 8.516], [4.098, 9.515, 7.308], [9.524, 10.131, 11.969], [4.224, 9.246, 12.7], [2.936, 9.624, 8.459], [5.341, 8.984, 8.197], [10.031, 4.957, 6.137], [0.236, 0.683, 12.073], [1.696, 6.51, 6.285], [1.388, 1.463, 11.208], [3.456, 8.077, 10.585], [2.081, 7.662, 12.757], [3.284, 7.019, 8.321], [5.412, 4.876, 8.192], [4.018, 0.346, 12.593], [0.762, 1.588, 9.672], [7.376, 4.96, 10.628], [1.871, 3.975, 6.876], [5.637, 4.092, 12.444], [6.883, 3.196, 5.912], [1.198, 6.314, 12.642], [1.933, 3.449, 13.365], [3.531, 8.483, 6.185], [2.104, 5.112, 13.232], [0.426, 2.668, 5.152], [3.608, 7.881, 12.165], [5.512, 3.273, 8.307], [0.095, 1.511, 8.139], [9.167, 6.778, 9.968], [7.952, 6.983, 12.303], [0.876, 5.968, 11.097], [10.314, 6.432, 13.477], [6.562, 4.777, 5.782], [5.46, 0.853, 11.96], [8.04, 0.169, 12.394], [8.511, 10.157, 9.176], [9.449, 0.382, 8.041], [4.343, 6.039, 6.106], [8.344, 2.953, 5.304], [6.989, 0.98, 11.432], [5.577, 3.058, 9.9], [4.56, 6.728, 12.65], [0.892, 5.282, 6.977], [4.426, 1.811, 6.064], [4.299, 2.592, 7.488], [5.72, 2.302, 5.216], [7.282, 1.841, 23.418], [0.305, 2.952, 19.732], [2.03, 0.698, 23.838], [0.288, 8.097, 19.713], [3.782, 1.848, 23.418], [5.507, 9.474, 20.155], [8.993, 0.294, 18.543], [2.027, 5.952, 23.846], [0.279, 3.101, 21.839], [9.03, 8.391, 23.787], [5.479, 6.957, 19.795], [3.771, 1.415, 18.258], [3.766, 2.965, 19.679], [5.534, 0.698, 23.841], [5.516, 4.321, 20.168], [1.92, 6.97, 19.394], [2.004, 1.721, 19.917], [7.268, 2.846, 19.75], [0.193, 1.475, 18.235], [0.277, 5.627, 22.031], [3.777, 7.102, 23.416], [2.014, 0.327, 18.447], [9.03, 9.759, 22.309], [5.544, 5.435, 18.293], [7.214, 8.078, 19.655], [5.686, 5.286, 15.885], [8.948, 5.499, 18.575], [7.31, 6.69, 18.065], [9.027, 5.95, 23.849], [0.279, 1.844, 23.419], [5.531, 9.762, 22.313], [7.338, 4.2, 18.243], [5.529, 5.954, 23.845], [5.521, 1.751, 19.991], [3.715, 0.664, 14.156], [2.048, 4.197, 20.167], [7.282, 0.376, 22.021], [5.529, 3.14, 23.793], [9.03, 3.136, 23.801], [2.029, 9.765, 22.309], [2.026, 8.393, 23.782], [0.279, 8.353, 21.829], [7.28, 7.098, 23.418], [0.279, 0.38, 22.023], [9.029, 4.508, 22.326], [7.289, 3.099, 21.84], [5.526, 8.394, 23.788], [3.746, 9.426, 18.149], [3.78, 8.354, 21.829], [1.886, 7.67, 16.04], [1.962, 6.098, 17.369], [2.01, 9.437, 20.175], [0.315, 9.399, 18.178], [5.531, 0.309, 18.51], [9.052, 6.996, 19.955], [7.284, 8.348, 21.831], [3.778, 5.626, 22.033], [4.328, 3.84, 17.936], [3.783, 0.38, 22.025], [5.53, 4.514, 22.323], [2.031, 3.139, 23.793], [7.238, 9.443, 18.204], [9.028, 4.321, 20.25], [10.378, 4.102, 18.078], [0.278, 7.1, 23.415], [10.395, 6.782, 17.675], [3.731, 8.026, 19.578], [9.028, 0.693, 23.839], [9.041, 9.523, 20.156], [7.281, 5.626, 22.032], [2.027, 4.512, 22.322], [3.781, 3.101, 21.836], [7.304, 1.427, 18.261], [10.274, 8.455, 16.189], [4.538, 5.079, 13.908], [0.738, 2.944, 14.237], [3.696, 2.157, 16.041], [0.272, 2.702, 16.276], [7.229, 3.987, 15.657], [1.96, 0.954, 16.463], [9.269, 10.414, 16.403], [3.534, 9.219, 15.489], [3.879, 6.609, 17.877], [8.642, 2.624, 15.641], [6.07, 8.059, 15.48], [7.398, 0.578, 15.741], [2.011, 4.376, 16.465], [5.433, 0.775, 16.395], [8.511, 7.669, 14.897], [9.032, 1.793, 20.027]]}, "structure_after_r2SCAN": {"cell_angstrom": [10.5, 10.5, 29.0], "elements": "O O O O O Si Si O Si Si Si Si O O O O O O Si O O O Si O Si Si O Si Si O O O O O O Si O O O O Si O O O O Si Si Si O O O Si Si Si O O O O O O O Si O O O Si O O Si Si O O Hf Hf O Hf Hf O Hf O O O O O Hf O O O O Hf O O Hf Hf Hf Hf Hf O Hf O O Hf Hf O O O O O O O O Hf O O Hf O Hf O O O O O Hf O O Hf O O O O O Hf O O O O Hf O Hf O O O Hf O O Dy Dy O Dy Dy Hg O O Hg O O Hg Hg O O O O", "tags": "111000101010110100111100010011000101110011101011010100111101110001110000212121122211121111122121111122212111222222222221211111122122211121121222111111111111111111", "positions_angstrom": [[7.277, 0.472, 9.886], [0.998, 8.025, 9.353], [9.747, 8.852, 12.95], [3.056, 2.138, 5.274], [9.836, 2.84, 7.566], [6.588, 8.017, 8.523], [9.005, 7.429, 13.313], [6.633, 6.939, 7.319], [2.603, 8.219, 9.196], [5.746, 5.693, 6.831], [6.477, 3.706, 11.121], [9.728, 3.36, 6.012], [9.419, 9.655, 10.422], [3.341, 3.169, 13.859], [7.892, 8.933, 8.368], [2.808, 0.596, 11.335], [4.562, 0.267, 6.441], [6.863, 2.815, 7.506], [7.752, 6.471, 10.658], [1.726, 2.904, 11.667], [7.492, 2.502, 11.511], [6.572, 7.366, 10.0], [1.737, 2.535, 6.107], [1.404, 1.349, 7.183], [3.181, 6.99, 6.686], [0.205, 6.645, 9.692], [0.522, 5.616, 8.516], [4.098, 9.515, 7.308], [9.514, 10.131, 11.966], [4.286, 9.22, 12.635], [2.936, 9.624, 8.459], [5.341, 8.984, 8.197], [10.031, 4.957, 6.137], [0.262, 0.644, 12.077], [1.696, 6.51, 6.285], [1.385, 1.411, 11.146], [3.37, 8.082, 10.564], [2.082, 7.696, 12.776], [3.284, 7.019, 8.321], [5.412, 4.876, 8.192], [3.982, 0.302, 12.457], [0.718, 1.545, 9.658], [7.396, 4.919, 10.546], [1.871, 3.975, 6.876], [5.69, 4.118, 12.429], [6.883, 3.196, 5.912], [1.174, 6.363, 12.62], [1.882, 3.451, 13.197], [3.531, 8.483, 6.185], [2.075, 5.117, 13.12], [0.426, 2.668, 5.152], [3.597, 7.875, 12.118], [5.512, 3.273, 8.307], [0.095, 1.511, 8.139], [9.113, 6.793, 9.845], [7.966, 6.922, 12.21], [0.775, 6.078, 11.092], [10.319, 6.468, 13.515], [6.562, 4.777, 5.782], [5.448, 0.866, 11.951], [8.03, 0.169, 12.396], [8.512, 10.159, 9.168], [9.449, 0.382, 8.041], [4.343, 6.039, 6.106], [8.344, 2.953, 5.304], [6.984, 0.979, 11.421], [5.573, 3.041, 9.902], [4.533, 6.701, 12.559], [0.892, 5.282, 6.977], [4.426, 1.811, 6.064], [4.299, 2.592, 7.488], [5.72, 2.302, 5.216], [7.066, 1.682, 23.074], [0.126, 2.811, 19.412], [1.813, 0.539, 23.493], [0.063, 7.918, 19.396], [3.565, 1.689, 23.073], [5.355, 9.307, 19.799], [8.838, 0.167, 18.18], [1.81, 5.792, 23.501], [0.062, 2.942, 21.495], [8.813, 8.232, 23.442], [5.28, 6.788, 19.518], [3.531, 1.239, 17.947], [3.566, 2.795, 19.352], [5.318, 0.539, 23.496], [5.284, 4.142, 19.83], [1.694, 6.794, 19.096], [1.808, 1.55, 19.65], [7.059, 2.63, 19.417], [0.026, 1.329, 17.941], [0.06, 5.468, 21.686], [3.561, 6.942, 23.071], [1.798, 0.161, 18.202], [8.814, 9.6, 21.964], [5.359, 5.235, 18.062], [7.008, 7.904, 19.39], [5.721, 5.567, 15.62], [8.784, 5.308, 18.266], [7.124, 6.483, 17.825], [8.811, 5.79, 23.504], [0.062, 1.685, 23.074], [5.314, 9.604, 21.968], [7.16, 4.005, 17.916], [5.313, 5.795, 23.5], [5.299, 1.573, 19.645], [3.456, 0.607, 13.968], [1.858, 4.044, 19.757], [7.065, 0.217, 21.676], [5.312, 2.981, 23.448], [8.814, 2.977, 23.456], [1.812, 9.606, 21.965], [1.81, 8.234, 23.437], [0.062, 8.194, 21.484], [7.064, 6.94, 23.073], [0.062, 0.221, 21.678], [8.812, 4.35, 21.981], [7.072, 2.94, 21.495], [5.309, 8.235, 23.443], [3.539, 9.224, 17.826], [3.564, 8.194, 21.485], [1.802, 7.556, 15.818], [1.75, 5.887, 17.12], [1.801, 9.26, 19.83], [0.104, 9.267, 17.88], [5.268, 0.115, 18.173], [8.859, 6.808, 19.651], [7.068, 8.189, 21.486], [3.562, 5.467, 21.688], [4.276, 3.601, 17.529], [3.566, 0.22, 21.68], [5.313, 4.355, 21.978], [1.815, 2.98, 23.448], [6.874, 9.111, 17.674], [8.856, 4.138, 19.903], [10.196, 3.949, 17.714], [0.061, 6.942, 23.07], [10.201, 6.662, 17.332], [3.514, 7.831, 19.278], [8.812, 0.534, 23.494], [8.724, 9.336, 19.74], [7.065, 5.466, 21.687], [1.81, 4.353, 21.977], [3.565, 2.942, 21.491], [7.078, 1.162, 17.94], [10.237, 8.428, 15.89], [4.448, 5.059, 13.796], [0.633, 2.981, 14.007], [3.472, 2.06, 15.818], [0.042, 2.512, 15.962], [7.195, 4.137, 15.311], [1.729, 0.749, 16.154], [9.076, 10.375, 16.086], [2.989, 9.326, 15.224], [3.667, 6.362, 17.624], [8.429, 2.61, 15.27], [6.479, 7.714, 15.977], [7.157, 0.651, 15.368], [1.903, 4.148, 16.255], [5.175, 0.453, 16.06], [8.417, 7.575, 14.797], [8.829, 1.622, 19.665]]}, "notes_on_the_results": {"known_limit": "Where our DFT code holds a lanthanide's 4f shell in the core, it uses pslibrary's PAW files with an added f projector. That projector was set by agreement with VASP, so a repeat in VASP isn't wholly independent. "}, "run_times": ["melt and quench of 2 cells with the learned potential PET-MAD, 64 runs (162 atoms): 2,277 to 5,205 s each on 4 vCPUs (AMD EPYC, Intel Xeon).", "r²SCAN relaxation in our DFT code, 122 runs (162 atoms): 187 to 1,549 s each on 16 vCPUs (AMD EPYC, Intel Xeon).", "HSE06 single point in our DFT code, 3 runs (162 atoms): 560 to 1,473 s each on 16 vCPUs (AMD EPYC, Intel Xeon)."]}